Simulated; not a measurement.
{"material": "amorphous Si₄₉Al₂₅B₁₄Ti₁₂ oxide", "family": "silicate glasses and oxynitrides", "design": {"base": "Si", "second": "Al", "second_percent": 25, "third": "Ti", "third_percent": 12, "fourth": "B", "fourth_percent": 14, "nitrogen": 0}, "nominal_atomic_percent": {"Al": 8.91, "B": 4.99, "O": 64.35, "Si": 17.47, "Ti": 4.28}, "method": "The learned potential PET-MAD-S 1.6 cooled 6 melts of about 100 atoms (starting temperature 3900 to 4500 K) at 110 to 120 K/ps, with its pressure corrected to DFT's, to 45% of their starting temperature, and then to 300 K in a few ps. r²SCAN+rVV10 then relaxed each glass's atoms and volume at 0 K. Springs kept the hot anions from pairing. So fast a quench leaves more disorder than a real glass has, and the composition may really crystallise or unmix. VASP then calculated the cells in r²SCAN+rVV10 at one k-point, without spin. A cell counts as relaxed if no force is over 0.15 eV/Å. A learned potential proposes how the ions follow a strain or a field, and directions in which it slides are pinned. That can leave one cell's modulus a fifth too high. The moduli are Voigt's averages, an upper bound. Neighbours are counted within 1.32 times the cation's usual distance to its three nearest anions, and their means are over the cations. The mean bond length averages each kind of bond's median. The formation energy is from the elements' crystals and molecules, whose runs had their own cutoff and k-meshes, with no correction. The electrons' responses are plain r²SCAN's. The spectrum is of independent electrons on a finer mesh, with the empty bands raised by HSE06's shift. Tauc's line is fitted where α is 30,000 to 100,000 per cm, and no gap is given where it ends well below the cells' lowest transitions. The index is at 633 nm, from ε∞ in a finite field, with that spectrum's dispersion.", "check_against_measurements": {"summary": "Against measurements on dense films and bulk glasses of oxides and oxynitrides, this method's mean error, and its root-mean-square error in a change, were: density 1% low and 5% (45 cases); Young's modulus 18% low and 21% (29 cases); index 1% high and 3% (34 cases); dielectric constant κ 3% low and 37% (76 cases); Tauc gap 13% low and 23% (31 cases, and 1 with no value). Over amorphous materials of all sorts, they were 1% high and 2% for 50 bond lengths, and 1% high and 13% for 53 coordination numbers. No formation energy or thermal conductivity was compared.", "properties": {"density": {"bar": "met", "least_change_taken_as_resolved": "12%"}, "Young's modulus": {"bar": "missed, with an error in a change of 21% (23% among films), against a bar of 11% and 64% for predicting no change", "least_change_taken_as_resolved": "26%"}, "refractive index": {"bar": "missed, with an error in a change of 4.1% among films, against a bar of 3.5% and 19% for predicting no change", "least_change_taken_as_resolved": "7%"}, "dielectric constant κ": {"bar": "missed, with an error in a change of 37% (45% among films), against a bar of 15% and 90% for predicting no change", "least_change_taken_as_resolved": "57%"}, "Tauc gap": {"bar": "missed, with an error in a change of 23%, against a bar of 9% and 39% for predicting no change", "least_change_taken_as_resolved": "26%"}, "mean bond length": {"bar": "missed, with an error in a change of 2.7% among films, against a bar of 2% and 22% for predicting no change", "least_change_taken_as_resolved": "4%"}, "mean coordination number": {"bar": "missed, with an error in a change of 13% (15% among films), against a bar of 10% and 69% for predicting no change", "least_change_taken_as_resolved": "17%"}}}, "density_g_per_cm3": {"mean": 2.526, "standard_error": 0.082, "cells": 6}, "youngs_modulus_gpa": {"mean": 67.953, "standard_error": 4.459, "cells": 6}, "refractive_index": {"mean": 1.594, "standard_error": 0.03, "cells": 4}, "static_dielectric_constant": {"mean": 5.88, "standard_error": 0.709, "cells": 4}, "tauc_gap_ev": {"mean": 4.683, "standard_error": 0.083, "cells": 4}, "mean_coordination": {"mean": 4.005, "standard_error": 0.027, "cells": 6}, "mean_bond_length_angstrom": {"mean": 1.666, "standard_error": 0.007, "cells": 6}, "formation_energy_ev_per_atom": {"mean": -2.979, "standard_error": 0.005, "cells": 6}, "reuss_lower_bound_on_youngs_modulus_gpa": 53.498, "neighbours": {"Al": {"O": {"number": 4.185, "median_distance_angstrom": 1.771}}, "B": {"O": {"number": 3.033, "median_distance_angstrom": 1.371}}, "O": {"Al": {"number": 0.582, "median_distance_angstrom": 1.771}, "B": {"number": 0.235, "median_distance_angstrom": 1.371}, "Si": {"number": 1.085, "median_distance_angstrom": 1.62}, "Ti": {"number": 0.317, "median_distance_angstrom": 1.848}}, "Si": {"O": {"number": 4.01, "median_distance_angstrom": 1.62}}, "Ti": {"O": {"number": 4.731, "median_distance_angstrom": 1.848}}}, "spectrum": {"note": "Near and below the gap it includes the defect states that so fast a quench leaves.", "photon_energy_ev": [3.7, 4.2, 4.7, 5.2, 5.7, 6.2, 6.7, 7.2, 7.7], "epsilon_2": [0.0, 0.001, 0.027, 0.129, 0.357, 0.727, 0.821, 0.923, 0.974]}, "notes_on_the_results": {"remarks": ["HSE06's highest filled and lowest empty levels at Γ, which may be a defect's, lie 4.58, 4.47, 4.28, 4.59 eV apart in the cells. It puts the six levels on each side of the gap 1.36 eV further apart, on average, than r²SCAN does.", "Tauc's line is fitted to the cells' mean r²SCAN spectrum of independent electrons, raised by that much, where α is 30,000 to 100,000 cm⁻¹. α first reaches 10,000 cm⁻¹ at 5.00 eV and 100,000 cm⁻¹ at 6.00 eV.", "The cells' own indices are 1.527, 1.579, 1.673, 1.596, and those cells' mean density is 2.502 g/cm³."]}, "run_times": ["melt and quench on the learned potential PET-MAD-S 1.6 (with VASP's single points, to correct its pressure), 6 runs (98 to 101 atoms): 5,877 to 10,572 s each on 4 vCPUs (AMD EPYC).", "r²SCAN+rVV10 relaxation in VASP, 6 runs (98 to 101 atoms): 360 to 773 s each on 16 vCPUs (AMD EPYC, Intel Xeon).", "r²SCAN response to a field in VASP, 4 runs (98 to 101 atoms): 875 to 1,583 s each on 16 vCPUs (AMD EPYC, Intel Xeon).", "r²SCAN response to a field in VASP (again, by damped steps, as the Born charges had missed their sum rule), 2 runs (98 to 101 atoms): 1,061 to 3,151 s each on 16 vCPUs (AMD EPYC, Intel Xeon).", "r²SCAN+rVV10 force constants in VASP, 4 runs (98 to 101 atoms): 492 to 804 s each on 16 vCPUs (AMD EPYC, Intel Xeon).", "r²SCAN+rVV10 elastic constants in VASP, 6 runs (98 to 101 atoms): 888 to 1,480 s each on 16 vCPUs (AMD EPYC, Intel Xeon).", "HSE06 levels in VASP, 4 runs (98 to 101 atoms): 158 to 290 s each on 16 vCPUs (AMD EPYC, Intel Xeon).", "r²SCAN optical spectrum in VASP, 4 runs (98 to 101 atoms): 523 to 1,262 s each on 16 vCPUs (AMD EPYC, Intel Xeon)."]}